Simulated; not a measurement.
{"formula": "Si", "space_group": "Fd-3m", "property": "Bader charges", "method": {"name": "r²SCAN, with Bader's analysis of the density", "program": "our DFT code", "known_error": "In our tests on over 100 crystals, our DFT code's and VASP's mean charges of an element differed by 0.01 e in the median, and by about 0.3 e at most, in perchlorates, where our DFT code's match a calculation with all the electrons."}, "notes": ["A Bader charge is not an oxidation state: in a salt it's usually smaller, and in an alloy it also counts how the atoms share the space.", "Our own script averages the atoms' charges, and gives any maximum of the density on a bond between two like atoms of a non-metal or metalloid to those atoms."], "values": {"mean_charges_e": {"Si": 0.0}, "mean_basin_volumes_Å3": {"Si": 20.2}}, "structure": {"origin_choice": 2, "cell": {"a": 5.444}, "sites": [["Si", "8a", 0.125, 0.125, 0.125]], "relaxed_in": "r²SCAN", "starting_structure": "a measured one from the Crystallography Open Database"}, "ground_state": {"method": "r²SCAN", "program": "our DFT code", "energy_above_hull_meV_per_atom": 0, "magnetic_order": "none"}, "notes_on_the_results": {"notes": ["The remaining notes are on the crystal's structure and ground state.", "At its size, the gap in r²SCAN is typically 20 to 40% too narrow, by our tests, and can be under half the real one."]}, "run_times": {"this_property": ["Our DFT code, r²SCAN single point with Bader charges (2 atoms, 1,024 k-points): 2 s on 4 vCPUs (Intel Xeon)."]}}